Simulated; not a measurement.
{"film": "amorphous In–Ga–Zn oxide (In:Ga:Zn = 1:1:2)", "defect": "one added Cl", "series": "Added Cl atoms in amorphous In–Ga–Zn oxide (In:Ga:Zn = 1:1:2), from site to site", "method": "Plane-wave PAW DFT in our DFT code, at the one k-point (¼, ¼, ¼) and at the film's own fixed lattice. r²SCAN found the structures, with the middle of a smooth cutoff at 330 eV in the searches and then at 540 eV. HSE06, DD-PBE0 and HISS are single points at those structures, at 510 eV. DD-PBE0 has 1/ε∞ = 0.28 of exact exchange, by the film's calculated ε∞, and HISS is a double range-separated hybrid. An even number of electrons was relaxed without spin, and then tested for a lower magnetic state in r²SCAN, but not in the hybrids. \"HSE06, relaxed\" is no single point, but has each structure converged again in HSE06. At each charge DFT relaxed starting structures about the site. Where a first round of those gave a form of the wanted sort, with an even number of electrons, a learned potential proposed more. The lowest form of that sort was taken, which needn't be the lowest in the cell. Where hops were searched, it then settled, step by step, into any lower minimum that it reaches with its charge kept, either over less than 0.2 eV or, if that minimum is no hop away, by a way no higher than its lowest hop. The film wasn't annealed about it. Only the ion Cl⁻ was searched, between the film's atoms or in the place of an O that it pushes out. The first starts lay within about 3.5 Å of the chosen O, and were followed wherever they relaxed to. A formation energy has the Fermi level at the same method's conduction edge, counts Cl from ½Cl₂ at rest, and has Kumagai and Oba's correction for a charge's images. The edges are from a 2×2×2 mesh through Γ. Electrons that spread over more than a quarter of the atoms are the band's, and give no value. Atoms' charges and spins, lengths and harmonic wavenumbers are r²SCAN's, the last with all but the defect's own atoms held. A free energy adds the ideal gases, those atoms' modes and an O₂'s spin states, less the chosen O's three modes for each O of the film that those atoms include or replace, and no other change in the film's vibrations or edges. To see whether the glass itself had relaxed, each of r²SCAN's forms was undone and relaxed, which can miss a gain. A form one hop away wasn't, and may include one. It's the end of a hop that was recorded, and others may end lower. In, Ga and Zn count as bonded to O, F or N within 2.65, 2.35 and 2.5 Å, and to Cl within 0.35 more. Two anions are bonded within 2.1 Å, or 2.3 with Cl. A metal's count of O leaves out an added O₂. Its bond to O is broken or made if it passes that length by 0.15 Å on both sides. Coordinates are in Å from the middle of the defect's anions, or from the O that has most of a lone hole, as are a form's distances to the chosen site and to other forms. The film's change leaves out any atom that is added or taken out, with its bonds.", "film's_making": "The film is modelled by 8 cubic, periodic and stoichiometric cells of 162 atoms, with no surface and no hydrogen of their own. A learned potential cooled each from a melt, at 30 K/ps from 1,900 to 700 K, at no pressure. Most compositions were cooled more slowly, but those like this one then tend to crystallise. r²SCAN relaxed the cells to zero pressure, though a cube keeps a shear stress of about 1 GPa, and aged them: it put a vacancy (neutral, and +2) or a proton at each O, or a hydride beside each metal atom, relaxed, undid that and relaxed again, and kept any form that was over 0.04 eV lower with no O–O or metal–metal bond. A wider search can still find lower ones. A sputtered or ALD film isn't made so, and its structure may differ.", "known_errors": "At 30 sites of ten such defects in three compositions, r²SCAN's search was repeated with up to twice the starts and other random shakes. Of their 55 forms, 51 kept their energy within 0.05 eV. The other four differed by 0.3 to 0.5 eV (20 to 35% of r²SCAN's mean gap), two each way, so a search can miss a lower form. In cells four times as large, relaxed again in r²SCAN at the lower cutoff and with no new search, 55 formation energies moved by 0.13 eV, and 39 levels by 0.12 (root mean squares; both about 9% of that gap). Those of charged added O, of two holes and of two trapped electrons moved by up to 0.5. At the same structures, 16 r²SCAN levels differed in VASP by 0.04 eV, and 47 formation energies by 0.08 (root mean squares; 3 and 6% of that gap).", "lab_check": "No energy or level of this defect in an amorphous film was compared with a measurement, so those and their trends with composition are unchecked. In crystals, the enthalpies of making ZnCl₂, GaCl₃ and InCl₃ from their metals' oxides and Cl₂, with O₂ given off, were compared with measured ones, at 298 K and with r²SCAN's harmonic modes. HSE06's were 0.06 eV off for each Cl (a root mean square; 25% of these small enthalpies), within our bar of 0.2 eV, r²SCAN's 28%, DD-PBE0's 24% and HISS's 9%. HSE06's changes between metals were off by 12% of the measured changes, within our bar of 50%. None has dispersion, which would lower these open crystals, so errors may cancel there. HSE06's gap of amorphous InGaZnO₄ is 21% under measured ones, and DD-PBE0's and HISS's are 8 to 9% over.", "cell": {"atoms": "In18 Ga18 Zn36 O90", "side_Å": 12.73, "film's_density_g/cm³": 5.67}, "site": "cell 4, site 136, an O that was chosen at random, apart from its cell's others", "cell's_gap_eV": {"r²SCAN": 1.33, "HSE06": 2.48, "DD-PBE0": 3.46, "HISS": 3.37, "HSE06, relaxed": 2.56}, "calculated_static_permittivity_in_the_correction": 11.5, "charges": [{"charge": "−1", "starting_structures": "45", "it_is": "a chloride ion", "its_anions": [{"atom": "Cl", "its_metals_(and_how_many_O_each_has)": "Zn at 2.37 Å (4 O), In at 2.68 Å (4 O)", "Bader_charge_e": -0.68}], "from_the_chosen_site_Å": 3.41, "film's_change": {"furthest_move": "O by 2.47 Å", "move_over_0.5_Å": "7 O, 1 Ga, 5 Zn and 1 In", "bonds_broken": "3 In–O, 1 Ga–O and 6 Zn–O", "bonds_made": "2 In–O, 1 Ga–O and 5 Zn–O"}, "atoms_within_3.5_Å_xyz": "Cl 0.00 0.00 0.00; Zn -1.12 1.97 0.70; In 1.85 -0.03 -1.94; Ga -0.97 -1.79 -2.02; O 2.36 1.63 -0.76; O 0.20 -2.83 -1.02; O -2.19 -2.01 -0.52; O -1.08 -1.69 2.37; O 2.69 -0.16 1.67; Zn 0.98 2.92 -0.92; O 0.34 -0.77 -3.13; O 0.70 2.97 1.10; O -0.91 2.92 -1.15; O -2.12 -0.39 -2.59; O -3.00 1.51 0.36; O -1.31 1.65 2.74; O 2.91 -1.61 -1.05", "its_own_atoms'_wavenumbers_cm⁻¹": [228, 207, 141], "formation_energy_eV": {"r²SCAN": -1.6, "HSE06": -1.51, "DD-PBE0": -1.97, "HISS": -2.09, "HSE06, relaxed": -1.54}, "of_which_the_images'_correction_in_r²SCAN_eV": 0.14, "to_add_for_a_free_energy_eV": {"against": "1 bar of Cl₂"}}], "note_on_the_runs": "A run of rough relaxations has up to four, with the time of all and the steps of the longest.", "run_times": ["rough r²SCAN relaxations of a search, in our DFT code, 14 runs (162 to 163 atoms): 90 to 3,757 s each on 4 vCPUs (AMD EPYC, Intel Xeon).", "relaxations with a learned potential, and not DFT (163 atoms): 5 s on one shared H100.", "r²SCAN relaxation and single point, in our DFT code, 2 runs (162 to 163 atoms): 189 to 625 s each on 8 vCPUs (AMD EPYC, Intel Xeon).", "single points in HSE06, DD-PBE0, HISS, with the search for lower states, in our DFT code (163 atoms): 41 s on one H100.", "HSE06 relaxation and single point, in our DFT code (163 atoms): 23 s on one H100.", "r²SCAN force constants by finite differences, in our DFT code, 2 runs (162 to 163 atoms): 231 to 328 s each on 8 vCPUs (AMD EPYC).", "the molecule Cl₂ in each method, with its modes, in our DFT code (2 atoms): 194 s on 8 vCPUs (Intel Xeon).", "rough r²SCAN relaxations of a search, in our DFT code (162 atoms): 8 s on one H200.", "r²SCAN relaxation and single point, in our DFT code (162 atoms): 12 s on one H200.", "single points in HSE06, DD-PBE0, HISS, with the search for lower states, in our DFT code (162 atoms): 41 s on one H200.", "HSE06 relaxation and single point, in our DFT code (162 atoms): 25 s on one H200.", "single points in r²SCAN, HSE06, DD-PBE0, HISS, with the search for lower states, in our DFT code (162 atoms): 126 s on one H200.", "single points in HSE06, with the search for lower states, in our DFT code (162 atoms): 39 s on one H200."]}